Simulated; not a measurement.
{"material": "amorphous SiO₂/largely crystalline HfO₂ with an oxide layer of 75% V and 25% Y", "family": "dipole layers between amorphous silica and largely crystalline hafnia", "design": {"dopant": "V", "codopant": "Y", "share": 25}, "added_cations_1e14_per_cm2": {"V": 5.44, "Y": 1.81}, "method": "Learned potentials made this structure. NEP89 quenched the two films, and PET-MAD relaxed them, and then, with every mass set to 25 u, melted the middle of the stack at 5000 K, held it at 3200 K for 4.5 ps, cooled it to 1400 K in 9 ps and then to 100 K, and relaxed it. r²SCAN at 500 eV (PAW, Γ point, dipole correction) then relaxed it for up to 12 steps, towards 0.12 eV/Å. Atoms tagged 0 stayed where the potentials put them, and those tagged 2 moved as one body. The undoped stacks' and crystalline oxides' values were calculated beforehand in the DFT code, with the same PAW files. A threshold shift is the vacuum step of a blank, which is the same stack with a layer of HfO₂, less this stack's.", "check_against_measurements": "This method missed its check: for six elements, differences between mean shifts were 0.32 V off, where 0.25 was allowed and predicting no change gives 0.44. That supports a large change's direction, and not its size. The other quantities are unchecked. No measured shift was compared for V. Measured with Y alone, in other stacks: −0.14 V for 0.1 nm of its oxide, and −0.22 V for 0.7 nm (Zheng et al., IEEE Transactions on Electron Devices, 2022).", "limits": "There is no silicon channel, gate metal or fixed charge, and the layer was put at the interface by hand. The potentials have no explicit long-range electrostatics. PET-MAD's energies favour large dipoles more than r²SCAN's do, so it probably exaggerates differences between layers. The slab's free faces can set its gap. The melt's height is fixed by an assumed volume for each oxide, which the added thickness mostly repeats.", "note": "This is one small glass. Its step scatters from glass to glass by 0.6 to 1.2 V, depending on the layer, so only the mean of many is a prediction. A state's shares are as the DFT code divides it among the atoms, and another division would give other shares.", "zero_of_the_shifts": "The blank only adds HfO₂ to HfO₂, which should shift nothing, yet its vacuum step lies 0.26 ± 0.05 V from that of the stack with no layer, for an unknown cause. So the zero of these shifts is unsure by about that much, and those from the blank were mostly more negative than the measured ones.", "threshold_shift_of_all_cells_V": {"mean": -0.318, "standard_error": 0.074, "cells": 126, "mean_from_the_stack_with_no_layer": -0.05}, "r2SCAN": {"vacuum_step_hafnia_less_silica_eV": -0.423, "slab_gap_eV": 1.7, "highest_filled_state_shares": {"O": 0.96, "Si": 0.0, "Hf": 0.04, "V": 0.0, "Y": 0.0}, "lowest_empty_state_shares": {"O": 0.26, "Si": 0.0, "Hf": 0.02, "V": 0.72, "Y": 0.0}, "threshold_shift_V": -0.373, "largest_force_left_eV_per_angstrom": 0.105, "dopants": {"V": {"effective_coordination_number": 3.86, "oxygen_bond_angstrom": 1.71, "share_of_its_oxygens_on_Si": 0.05, "share_of_its_oxygens_on_Hf": 0.62}, "Y": {"effective_coordination_number": 5.55, "oxygen_bond_angstrom": 2.269, "share_of_its_oxygens_on_Si": 0.27, "share_of_its_oxygens_on_Hf": 0.36}}, "Si_O_Si_bridges": 46, "oxygens_on_one_Si": 4, "O_O_bonds": 0}, "structure_from_the_learned_potentials": {"cell_angstrom": [10.5, 10.5, 30.0], "elements": "O Si O O Si O O O Si O O O Si Si O O Si O O Si Si Si O O O O O O O Si Si O O Si O Si Si O Si O O O O O O O Si O O Si O Si O Si O Si O O O Si O O O Si O O Si Si O O O O O O Hf O O Hf O Hf O Hf O O Hf O O O O O O Hf O O Hf Hf O O Hf O Hf O O O O O O Hf Hf Hf O Hf O Hf Hf O Hf O O O O Hf O O O Hf Hf O O Hf O O O Hf O O Hf O O O Hf O O O O O V Y O O O V V O O V O O O O O O O O V Y O O V O", "tags": "11101001111001111000000001101101110011010000100011111010011010010000101122212222121121212211212111112211211111222112112211221221122212111222122111111111111111111111111111", "positions_angstrom": [[10.372, 7.732, 12.155], [9.533, 9.096, 12.087], [5.961, 6.155, 9.278], [5.727, 4.44, 7.486], [4.955, 8.848, 11.412], [9.86, 3.636, 6.086], [4.069, 10.345, 7.824], [7.668, 7.556, 10.703], [0.554, 1.211, 12.139], [6.909, 3.903, 9.896], [5.685, 7.894, 12.483], [3.89, 1.062, 5.482], [5.192, 7.603, 6.27], [6.047, 1.067, 10.959], [1.138, 5.727, 10.882], [3.214, 5.802, 9.294], [1.708, 6.398, 9.46], [2.062, 2.992, 5.835], [9.553, 6.292, 6.244], [6.739, 4.906, 8.643], [4.602, 10.347, 6.279], [10.162, 10.208, 6.712], [0.714, 2.523, 8.022], [4.682, 3.587, 5.398], [3.867, 2.398, 7.74], [8.184, 8.778, 12.917], [2.142, 1.246, 12.456], [0.279, 1.008, 5.914], [8.932, 2.368, 9.26], [8.389, 8.54, 9.576], [3.622, 2.554, 6.121], [1.728, 7.888, 10.206], [4.338, 6.523, 18.34], [7.275, 7.507, 12.345], [6.201, 0.14, 6.447], [4.479, 6.776, 9.114], [1.318, 7.2, 11.681], [0.411, 1.427, 10.55], [4.22, 1.172, 8.766], [3.161, 1.009, 9.993], [7.399, 4.626, 5.51], [4.439, 8.884, 5.572], [8.222, 4.952, 7.957], [5.248, 6.187, 5.475], [5.675, 1.422, 9.413], [1.017, 6.368, 7.951], [5.783, 4.693, 5.893], [9.318, 7.638, 8.58], [7.936, 2.322, 16.96], [9.421, 3.68, 13.05], [3.663, 9.701, 11.912], [3.412, 0.77, 11.588], [10.384, 10.334, 12.717], [8.778, 4.847, 6.41], [6.103, 9.958, 11.042], [7.301, 9.563, 6.949], [8.658, 9.953, 6.171], [9.001, 3.873, 11.506], [2.272, 7.453, 12.969], [10.303, 7.266, 7.335], [7.429, 1.785, 11.36], [10.142, 0.188, 8.266], [4.367, 7.405, 7.64], [8.098, 3.004, 10.482], [7.586, 9.566, 8.552], [0.325, 8.695, 6.681], [10.347, 1.604, 9.033], [0.586, 2.57, 6.406], [7.473, 6.192, 13.237], [6.732, 8.081, 6.547], [9.25, 9.523, 10.55], [4.472, 8.002, 10.151], [8.773, 9.444, 22.588], [5.273, 6.721, 22.787], [1.774, 8.195, 24.173], [4.115, 9.467, 14.613], [3.515, 1.799, 24.597], [0.02, 0.358, 23.067], [5.266, 4.191, 22.59], [0.02, 5.607, 23.074], [6.977, 2.85, 20.172], [5.275, 8.194, 24.177], [5.823, 8.628, 16.575], [8.608, 10.2, 18.56], [7.021, 0.357, 23.074], [4.965, 0.904, 16.538], [7.019, 1.796, 24.602], [1.772, 6.356, 19.266], [0.023, 9.49, 24.54], [1.771, 6.72, 22.785], [3.765, 9.416, 18.653], [8.909, 3.852, 20.572], [1.77, 1.471, 22.781], [6.4, 7.994, 19.59], [8.767, 2.943, 24.178], [0.972, 1.77, 19.882], [3.871, 0.596, 20.957], [0.518, 7.269, 15.165], [7.483, 1.485, 18.761], [10.337, 4.895, 13.63], [1.768, 2.943, 24.174], [7.026, 9.49, 24.55], [3.604, 5.234, 20.946], [2.742, 2.771, 20.213], [3.523, 7.051, 24.597], [0.088, 2.899, 21.161], [9.385, 2.267, 19.098], [4.723, 2.306, 20.279], [9.828, 3.644, 17.459], [2.541, 7.91, 18.364], [0.02, 1.796, 24.598], [3.521, 5.608, 23.072], [8.772, 6.721, 22.786], [5.04, 9.594, 20.172], [1.655, 4.727, 20.343], [8.77, 1.474, 22.784], [2.238, 8.407, 14.783], [9.005, 5.141, 16.023], [3.525, 9.493, 24.548], [0.024, 7.048, 24.601], [0.033, 0.166, 20.811], [7.944, 6.704, 19.073], [5.278, 9.441, 22.592], [5.271, 1.47, 22.788], [7.122, 0.024, 20.863], [8.774, 8.194, 24.174], [7.02, 5.606, 23.075], [1.426, 0.908, 17.949], [7.035, 5.678, 20.726], [3.52, 0.357, 23.071], [7.011, 4.239, 24.551], [1.777, 9.442, 22.587], [10.498, 2.127, 16.031], [5.267, 2.945, 24.176], [8.814, 4.85, 18.747], [10.333, 5.37, 20.983], [8.888, 9.581, 20.553], [8.762, 4.193, 22.593], [7.025, 7.047, 24.602], [1.768, 4.192, 22.591], [5.035, 6.462, 20.315], [0.013, 4.239, 24.547], [3.516, 4.242, 24.548], [5.378, 3.473, 15.608], [5.557, 0.916, 19.083], [5.014, 6.224, 15.382], [4.459, 2.581, 16.65], [6.978, 5.058, 15.015], [8.187, 3.33, 14.053], [2.774, 2.39, 16.08], [0.696, 8.797, 17.89], [9.579, 9.118, 17.421], [10.493, 5.634, 15.244], [8.72, 7.691, 17.345], [6.692, 6.117, 17.255], [5.259, 6.933, 16.845], [0.938, 4.741, 16.244], [0.9, 3.635, 18.698], [9.452, 9.974, 15.989], [9.254, 7.781, 20.001], [3.938, 7.972, 20.71], [4.806, 1.557, 11.918], [3.0, 7.668, 16.406], [10.312, 2.291, 13.095], [5.387, 9.986, 15.562], [8.532, 1.306, 15.082], [6.699, 0.062, 14.709], [1.654, 10.315, 15.37], [1.472, 1.234, 16.322], [4.62, 3.137, 18.235]]}, "structure_after_r2SCAN": {"cell_angstrom": [10.5, 10.5, 30.0], "elements": "O Si O O Si O O O Si O O O Si Si O O Si O O Si Si Si O O O O O O O Si Si O O Si O Si Si O Si O O O O O O O Si O O Si O Si O Si O Si O O O Si O O O Si O O Si Si O O O O O O Hf O O Hf O Hf O Hf O O Hf O O O O O O Hf O O Hf Hf O O Hf O Hf O O O O O O Hf Hf Hf O Hf O Hf Hf O Hf O O O O Hf O O O Hf Hf O O Hf O O O Hf O O Hf O O O Hf O O O O O V Y O O O V V O O V O O O O O O O O V Y O O V O", "tags": "11101001111001111000000001101101110011010000100011111010011010010000101122212222121121212211212111112211211111222112112211221221122212111222122111111111111111111111111111", "positions_angstrom": [[10.416, 7.75, 12.106], [9.583, 9.115, 12.054], [5.966, 6.158, 9.273], [5.727, 4.44, 7.486], [4.958, 8.87, 11.391], [9.86, 3.636, 6.086], [4.069, 10.345, 7.824], [7.662, 7.595, 10.656], [0.6, 1.232, 12.099], [6.886, 3.883, 9.878], [5.711, 7.936, 12.464], [3.89, 1.062, 5.482], [5.192, 7.603, 6.27], [6.067, 1.082, 10.942], [1.147, 5.724, 10.832], [3.229, 5.783, 9.271], [1.727, 6.389, 9.426], [2.062, 2.992, 5.835], [9.553, 6.292, 6.244], [6.739, 4.906, 8.643], [4.602, 10.347, 6.279], [10.162, 10.208, 6.712], [0.714, 2.523, 8.022], [4.682, 3.587, 5.398], [3.867, 2.398, 7.74], [8.223, 8.817, 12.866], [2.176, 1.314, 12.435], [0.279, 1.008, 5.914], [8.907, 2.326, 9.202], [8.409, 8.565, 9.56], [3.622, 2.554, 6.121], [1.741, 7.887, 10.135], [4.447, 6.6, 18.041], [7.3, 7.561, 12.29], [6.201, 0.14, 6.447], [4.479, 6.776, 9.114], [1.345, 7.199, 11.611], [0.442, 1.442, 10.519], [4.22, 1.172, 8.766], [3.163, 1.061, 9.985], [7.399, 4.626, 5.51], [4.439, 8.884, 5.572], [8.222, 4.952, 7.957], [5.248, 6.187, 5.475], [5.683, 1.423, 9.396], [1.017, 6.368, 7.951], [5.783, 4.693, 5.893], [9.318, 7.638, 8.58], [8.013, 2.41, 16.671], [9.489, 3.755, 12.888], [3.652, 9.735, 11.839], [3.438, 0.818, 11.571], [10.458, 10.345, 12.664], [8.778, 4.847, 6.41], [6.108, 9.975, 11.015], [7.301, 9.563, 6.949], [8.658, 9.953, 6.171], [9.073, 3.904, 11.339], [2.361, 7.437, 12.837], [10.303, 7.266, 7.335], [7.458, 1.795, 11.332], [10.142, 0.188, 8.266], [4.367, 7.405, 7.64], [8.104, 2.999, 10.421], [7.586, 9.566, 8.552], [0.325, 8.695, 6.681], [10.347, 1.604, 9.033], [0.586, 2.57, 6.406], [7.548, 6.224, 13.111], [6.732, 8.081, 6.547], [9.284, 9.541, 10.522], [4.472, 7.993, 10.154], [8.897, 9.523, 22.22], [5.398, 6.8, 22.419], [1.899, 8.275, 23.804], [4.177, 9.558, 14.383], [3.64, 1.879, 24.228], [0.145, 0.438, 22.698], [5.391, 4.271, 22.222], [0.145, 5.687, 22.705], [7.1, 2.945, 19.861], [5.4, 8.274, 23.809], [5.965, 8.713, 16.269], [8.75, 10.276, 18.206], [7.146, 0.436, 22.706], [5.002, 0.977, 16.292], [7.144, 1.876, 24.234], [1.881, 6.431, 18.922], [0.148, 9.57, 24.172], [1.896, 6.8, 22.417], [3.953, 9.547, 18.22], [9.048, 3.915, 20.239], [1.894, 1.551, 22.412], [6.52, 8.087, 19.24], [8.892, 3.023, 23.809], [1.132, 1.845, 19.608], [3.987, 0.676, 20.594], [0.585, 7.366, 14.968], [7.611, 1.557, 18.479], [10.454, 4.949, 13.406], [1.892, 3.022, 23.806], [7.151, 9.57, 24.182], [3.746, 5.331, 20.584], [2.886, 2.875, 19.912], [3.647, 7.13, 24.228], [0.212, 2.966, 20.852], [9.512, 2.344, 18.784], [4.859, 2.416, 19.979], [9.946, 3.708, 17.17], [2.678, 8.023, 18.136], [0.144, 1.876, 24.23], [3.646, 5.687, 22.703], [8.897, 6.801, 22.418], [5.168, 9.709, 19.764], [1.788, 4.812, 19.996], [8.895, 1.553, 22.416], [2.313, 8.485, 14.598], [9.115, 5.203, 15.765], [3.65, 9.573, 24.18], [0.149, 7.128, 24.233], [0.153, 0.24, 20.468], [8.066, 6.777, 18.727], [5.403, 9.521, 22.223], [5.396, 1.549, 22.42], [7.269, 0.126, 20.473], [8.899, 8.274, 23.806], [7.145, 5.686, 22.707], [1.571, 0.98, 17.688], [7.15, 5.783, 20.385], [3.645, 0.437, 22.702], [7.135, 4.319, 24.183], [1.902, 9.522, 22.219], [10.578, 2.171, 15.791], [5.392, 3.024, 23.808], [8.918, 4.926, 18.424], [10.454, 5.446, 20.614], [9.027, 9.648, 20.2], [8.886, 4.273, 22.225], [7.15, 7.126, 24.234], [1.892, 4.271, 22.223], [5.168, 6.574, 20.015], [0.138, 4.318, 24.179], [3.641, 4.322, 24.18], [5.444, 3.508, 15.307], [5.68, 1.049, 18.749], [5.08, 6.284, 15.132], [4.516, 2.657, 16.367], [7.025, 5.079, 14.856], [8.247, 3.428, 13.866], [2.834, 2.505, 15.777], [0.818, 8.877, 17.551], [9.689, 9.17, 17.079], [10.591, 5.722, 15.015], [8.827, 7.741, 16.983], [6.781, 6.187, 16.973], [5.345, 7.033, 16.566], [1.058, 4.826, 15.981], [1.022, 3.701, 18.396], [9.533, 10.021, 15.646], [9.396, 7.867, 19.607], [4.002, 8.091, 20.267], [4.838, 1.58, 11.908], [3.112, 7.747, 16.169], [10.301, 2.316, 12.989], [5.456, 10.08, 15.31], [8.595, 1.379, 14.82], [6.729, 0.201, 14.428], [1.738, 10.407, 15.114], [1.572, 1.321, 16.065], [4.699, 3.251, 17.931]]}, "run_times": ["melt and quench of 2 cells with the learned potential PET-MAD, 64 runs (170 atoms): 2,615 to 6,395 s each on 4 vCPUs (AMD EPYC, Intel Xeon).", "r²SCAN relaxation, 128 runs (170 atoms): 99 to 728 s each on 16 vCPUs (AMD EPYC, Intel Xeon).", "HSE06 single point, 4 runs (170 atoms): 606 to 1,028 s each on 16 vCPUs (AMD EPYC, Intel Xeon)."]}